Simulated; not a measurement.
{"formula": "Cs2GdErTe4", "space_group": "P-3m1", "property": "effective masses", "method": {"name": "r²SCAN+rVV10 without spin–orbit coupling or phonons, as the bare bands' conductivity masses, averaged over each edge's carriers at 300 K", "program": "Our DFT code and BoltzTraP2 26.3.1", "known_error": "We have no test on magnets, whose masses depend strongly on the functional."}, "notes": ["A carrier's mass is the harmonic mean over directions.", "The distance to the next band is the least at one k-point, among the states within 0.1 eV of the edge.", "The masses are averaged over magnetic domains.", "Spin–orbit coupling on its heavy atoms can change the masses markedly.", "Real 4f levels, which are left out, can lie within the gap, and then take the place of a band edge.", "Spin–orbit coupling splits a degenerate valence top, and can make the holes' density-of-states mass lighter.", "The moments are held in their order, which a real crystal may have lost at 300 K. Another order, even of nearly the same energy, can halve or double a heavy mass.", "Values are capped at 50 mₑ. A heavier mass is only rough, and the interpolation's noise can make it far too light.", "The remaining notes are on the crystal's structure and ground state.", "Er is calculated as trivalent, with its 4f electrons held in the core, so their moment and levels are left out. Its PAW file is pslibrary's, regenerated with an added f projector that was set by agreement with VASP.", "The ground state leaves out spin–orbit coupling, which may narrow its gap.", "The gap in r²SCAN+rVV10 is typically 20 to 30% too narrow, by our tests.", "r²SCAN+rVV10 can choose the wrong magnetic order, or give one to a crystal that really has none."], "values": {"electron_mass_mₑ": 0.56, "electron_masses_by_direction_mₑ": {"in the ab plane": 0.51, "along c": 0.68}, "electron_density_of_states_mass_mₑ": 0.97, "effective_density_of_conduction_states_at_300_K_per_cm3": 2.4e+19, "distance_to_the_next_conduction_band_of_its_spin_eV": 0.02, "hole_mass_mₑ": 0.68, "hole_masses_by_direction_mₑ": {"in the ab plane": 0.45, "along c": "over 50"}, "hole_density_of_states_mass_mₑ": 2.0, "effective_density_of_valence_states_at_300_K_per_cm3": 7.3e+19, "distance_to_the_next_valence_band_of_its_spin_eV": 0.0}, "structure": {"cell": {"a": 4.496, "c": 17.688}, "sites": [["Cs", "2d", "1/3", "2/3", 0.2518], ["Gd", "1a", 0, 0, 0], ["Er", "1b", 0, 0, 0.5], ["Te", "2d", "1/3", "2/3", 0.594], ["Te", "2d", "1/3", "2/3", 0.9023]], "relaxed_in": "r²SCAN+rVV10", "starting_structure": "a calculated one from the Open Quantum Materials Database"}, "ground_state": {"method": "r²SCAN+rVV10", "program": "our DFT code", "energy_above_hull_meV_per_atom": 0, "magnetic_order_without_the_4f_moments_of_Er": "antiferromagnetic"}, "notes_on_the_results": {"notes": ["Holes: 0.45 mₑ in the ab plane and 1400 along c, with a harmonic mean of 0.68. Their density-of-states mass, with all bands and valleys, is 2.04 mₑ. Two bands of one spin meet at the edge, to within 5 meV.", "The magnetic cell is twice as large as the crystal's primitive cell. That folds the bands, so the next band can be the same one, brought from another wavevector."]}, "run_times": {"this_property": ["Our DFT code, r²SCAN+rVV10 single point with band energies, 7 runs (16 atoms, 150 k-points, spin-polarised): from 64 s (bands at 1 k-point) to 5.3 min (bands at 320 k-points) on 16 vCPUs (Intel Xeon), summing to 19 min.", "BoltzTraP2, band interpolation and Boltzmann transport (16 atoms, 26 bands, 700 irreducible k-points): 26 s on 4 vCPUs (AMD EPYC).", "Together these used 5.0 vCPU-hours."]}}